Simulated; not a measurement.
{"formula": "MgZnNiTi3O9", "space_group": "P3", "property": "magnetic ordering temperature, exchange couplings and magnons", "method": {"name": "r²SCAN+U (U = 2.4 eV on Ni and 1.4 eV on Ti) fit to collinear orders' energies, with a classical Monte Carlo", "program": "The DFT code and UppASD 6.0.2", "known_error": "On oxides and fluorides with a U it was mostly too low, and came within a quarter of the measured ordering temperature for 7 of 9 in our first test but only 1 of 11 in a second, where it gave 0.1 to 2 times the measured one, and it was far too high for a ferromagnetic iodide."}, "notes": ["These values belong to the calculated collinear order, which may well not be the real one, and another order would have others.", "The couplings are from the energies of collinear orders, with the relaxed crystal held. 12 runs were made, in cells of up to 60 atoms. The k-meshes have 16 to 36 points.", "The Curie–Weiss temperature is much rougher than an ordering temperature, and can have the wrong sign where couplings compete.", "A coupling's neighbours are the number of such pairs that an atom of its first site has, on average.", "With the same couplings, quantum spins S would have mean-field and Curie–Weiss temperatures (S + 1)/S times as large as these classical ones.", "With a U the couplings and magnons may still be too strong. Classical spins order too low, which can hide that in the temperature.", "An element's sites are numbered as they come in the structure.", "The remaining notes are on the crystal's structure and ground state.", "In our tests on oxides of divalent Mn or Ni, the gap in r²SCAN with a U was mostly too narrow, by up to 1.8 eV.", "r²SCAN+U can choose the wrong magnetic order, or give one to a crystal that really has none."], "caution": "Some of these results are doubtful; see the notes after them.", "structure": {"cell": {"a": 5.058, "c": 13.861}, "sites": [["Mg", "1a", 0, 0, 0], ["Mg", "1b", "1/3", "2/3", 0.3322], ["Zn", "1a", 0, 0, 0.7125], ["Zn", "1c", "2/3", "1/3", 0.6578], ["Ni", "1b", "1/3", "2/3", 0.0379], ["Ni", "1c", "2/3", "1/3", 0.3705], ["Ti", "1a", 0, 0, 0.2089], ["Ti", "1a", 0, 0, 0.4971], ["Ti", "1b", "1/3", "2/3", 0.5406], ["Ti", "1b", "1/3", "2/3", 0.8325], ["Ti", "1c", "2/3", "1/3", 0.1638], ["Ti", "1c", "2/3", "1/3", 0.8743], ["O", "3d", 0.0175, 0.6473, 0.9338], ["O", "3d", 0.0201, 0.7049, 0.5988], ["O", "3d", 0.0357, 0.3522, 0.4397], ["O", "3d", 0.3141, 0.0166, 0.1071], ["O", "3d", 0.3518, 0.3141, 0.2665], ["O", "3d", 0.3705, 0.0176, 0.7746]], "relaxed_in": "r²SCAN+U (U = 2.4 eV on Ni and 1.4 eV on Ti)", "starting_structure": "a calculated one from the Materials Project"}, "values": {"curie_temperature_K": 2.9, "mean_field_temperature_K": 4.5, "curie_weiss_temperature_K": 0.76, "model_keeps_the_order": true, "magnon_bandwidth_meV": 1.6, "mean_spins_with_what_they_induce_μB": {"Ni1": 2.0, "Ni2": 2.0}, "chief_couplings": [{"pair": "Ni1–Ni1", "distance_Å": 5.06, "neighbours": 6, "spins": "parallel", "J_meV": 0.11}, {"pair": "Ni2–Ni2", "distance_Å": 5.06, "neighbours": 6, "spins": "parallel", "J_meV": 0.12}, {"pair": "Ni1–Ni2", "distance_Å": 5.46, "neighbours": 3, "spins": "opposed", "J_meV": -0.11}, {"pair": "Ni1–Ni2", "distance_Å": 7.44, "neighbours": 3, "spins": "opposed", "J_meV": -0.05}, {"pair": "Ni1–Ni2", "distance_Å": 9.7, "neighbours": 3, "spins": "opposed", "J_meV": 0.0}]}, "ground_state": {"method": "r²SCAN+U", "program": "dft", "energy_above_hull_meV_per_atom": 12, "magnetic_order": "ferrimagnetic", "kind_of_order_is_decided_in_this_method": false}, "notes_on_the_results": {"notes": ["They are fitted to E = −Σ J e·e over pairs of unit vectors, so a positive J favours parallel spins. There are 5 couplings, out to 9.7 Å, which take in those of longer bonds. The fit has no separate term for 4 bonds within that reach, the shortest at 8.76 Å, so their couplings are either missing or taken in by others. The fit misses the energies by 0.00 meV per spin, where those energies span 0.72 meV per spin.", "All of one atom's couplings add up to: Ni1 +1.13, Ni2 +1.21 meV. In such a sum each counts as positive where it favours this order. In the model, parallel spins lie 0.49 meV per spin above this order, with the structure held.", "In the model this order is stable against every small turn, so no spiral, canting or other order lies lower.", "In one direction its order has next to no stiffness, since its layers or chains are hardly coupled or since couplings cancel, and a lone layer or chain of such spins never quite orders. So the Monte Carlo's figure is only an estimate: the temperature at which the order spreads across the finite sample that was simulated, or across one of its layers. Whether and where the real crystal orders would depend on its anisotropy and on quantum fluctuations, which are left out.", "The magnons are from linear spin-wave theory without anisotropy, and long waves travel at 0.38 km/s in the fastest direction and 0.09 in the slowest.", "The remaining notes are on the crystal's structure and ground state.", "The magnetic order is undecided, since the lowest states are too close to rank with confidence. Its opposed Ni moments are equal, as in an antiferromagnet, and it counts as ferrimagnetic only because no symmetry relates their sites."]}, "run_times": {"this_property": ["r²SCAN+U single point, 2 runs (30 atoms, 36 k-points, spin-polarised): 28 to 37 s each on 4 vCPUs (AMD EPYC).", "r²SCAN+U single point, 10 runs (60 atoms, spin-polarised): from 19 s (25 k-points) to 57 s (20 k-points) on 16 vCPUs (AMD EPYC), summing to 5.9 min.", "UppASD, classical Heisenberg Monte Carlo temperature scan with the model's ground state and spin waves (2 spins and 15 couplings per cell, supercells of some thousands of spins): 20 s on 16 vCPUs (Intel Xeon).", "Together these used 1.7 vCPU-hours."]}}